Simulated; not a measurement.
{"formula": "FeCo2", "space_group": "Cmmm", "property": "electric field gradients and quadrupole couplings", "method": {"name": "r²SCAN", "program": "dft", "known_error": "In our tests on 74 crystals, none a known magnet or with a U, 83 quadrupole couplings lay typically 10% from the measured ones, but small ones can be far off, and in four salts with nearly degenerate d orbitals Fe's Mössbauer splittings were mostly 1.6 to 3 times too large."}, "notes": ["The gradients are for atoms at rest. Vzz is the tensor's principal value of largest size. A coupling is the size of eQVzz/h, for the isotope's tabulated quadrupole moment Q (Stone, IAEA, INDC(NDS)-0833, 2021). A site's number counts its element's sites in the structure's order.", "The gradients are those of the magnetic state, whose order, uneven filling of the orbitals or slight distortion can give a site a gradient or an asymmetry that the structure's symmetry forbids. Where it makes a site's atoms differ, the largest is given. An NQR line leaves out the hyperfine field of that order, which would split it.", "The remaining notes are on the crystal's structure and ground state.", "r²SCAN puts the magnetic metals Cr, Fe and Co too low in energy beside many of their compounds, so one that has been made can seem unstable, most of all where that element is among its competing phases.", "r²SCAN can give a metal moments that are too large, or that the real one lacks, and can choose the wrong order."], "caution": "Some of these results are doubtful; see the notes after them.", "structure": {"cell": {"a": 2.811, "b": 12.031, "c": 3.994}, "sites": [["Fe", "4i", 0, 0.3344, 0], ["Co", "2a", 0, 0, 0], ["Co", "2c", 0.5, 0, 0.5], ["Co", "4j", 0, 0.1664, 0.5]], "relaxed_in": "r²SCAN", "starting_structure": "a calculated one from the Alexandria database"}, "values": {"sites": {"Fe": {"Vzz_1e21_V_per_m2": 1.28, "asymmetry": 0.2}, "Co1": {"Vzz_1e21_V_per_m2": 2.08, "asymmetry": 0.42, "Vzz_axis": "along c", "isotope": "59Co", "quadrupole_coupling_size_MHz": 21.1, "highest_NQR_line_MHz": 4.43}, "Co2": {"Vzz_1e21_V_per_m2": 0.75, "asymmetry": 0.56, "Vzz_axis": "along a", "isotope": "59Co", "quadrupole_coupling_size_MHz": 7.58, "highest_NQR_line_MHz": 1.57}, "Co3": {"Vzz_1e21_V_per_m2": -1.78, "asymmetry": 1.0, "isotope": "59Co", "quadrupole_coupling_size_MHz": 18.1, "highest_NQR_line_MHz": 3.46}}}, "ground_state": {"method": "r²SCAN", "program": "dft", "energy_above_hull_meV_per_atom": 44, "magnetic_order": "ferromagnetic"}, "notes_on_the_results": {"notes": ["By Löwdin's projections, Co1's d orbitals hold 7.74 electrons, and dxy + dx²−y² − (dxz + dyz)/2 − dz² is +0.08, with z along the axis of Vzz; Co2's d orbitals hold 7.70 electrons, and dxy + dx²−y² − (dxz + dyz)/2 − dz² is 0.00, with z along the axis of Vzz; Co3's d orbitals hold 7.74 electrons, and dxy + dx²−y² − (dxz + dyz)/2 − dz² is −0.06, with z along the axis of Vzz. These counts move charge from anions to cations, so they compare only between sites with like neighbours, and to about 0.03 electron. A positive imbalance makes Vzz more positive, but uneven p orbitals, which aren't counted, often outweigh it.", "At Fe, a coarser mesh of k-points may change the gradient by up to a quarter, or by 0.04 × 10²¹ V/m² where it is small.", "Where the asymmetry is near 1, Vzz's sign and axis say little.", "The remaining notes are on the crystal's structure and ground state.", "Another structure of this formula, one from Alexandria in space group P4/mmm, lies 32 meV per atom below the crystal."]}, "run_times": {"this_property": ["r²SCAN single point with electric field gradients, 2 runs (6 atoms, spin-polarised): 91 s (2,880 k-points) and 1.9 min (5,880 k-points) on 16 vCPUs (Intel Xeon).", "r²SCAN single point (6 atoms, 1,280 k-points, spin-polarised): 2.7 min on 4 vCPUs (Intel Xeon).", "Together these used 65 vCPU-minutes."]}}